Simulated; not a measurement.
{"formula": "Ca2Ir", "space_group": "C2/m", "property": "Bader charges", "method": {"name": "r²SCAN, with Bader's analysis of the density", "program": "our DFT code", "known_error": "In our tests on over 100 crystals, our DFT code's and VASP's mean charges of an element differed by 0.01 e in the median, and by about 0.3 e at most, in perchlorates, where our DFT code's match a calculation with all the electrons."}, "notes": ["Sites are numbered by element in the order of the structure's list, and are given only where an element's atoms differ by 0.05 e or more.", "A Bader charge is not an oxidation state: in a salt it's usually smaller, and in an alloy it also counts how the atoms share the space.", "Our own script averages the atoms' charges, and gives any maximum of the density on a bond between two like atoms of a non-metal or metalloid to those atoms.", "Electrons between the atoms, as in an electride, count as an atom's unless the density has a maximum there.", "The values leave out spin–orbit coupling."], "structure": {"cell": {"a": 10.003, "b": 4.517, "c": 7.733, "beta": 117.42}, "sites": [["Ca", "4i", 0.095, 0, 0.3697], ["Ca", "4i", 0.3027, 0, 0.8926], ["Ir", "4i", 0.3918, 0, 0.3292]], "relaxed_in": "r²SCAN", "starting_structure": "a calculated one from the Alexandria database"}, "values": {"mean_charges_e": {"Ca": 1.23, "Ir": -2.46}, "charges_of_unlike_sites_e": {"Ca1": 1.28, "Ca2": 1.18}, "mean_basin_volumes_Å3": {"Ca": 16.4, "Ir": 44.8}}, "ground_state": {"method": "r²SCAN", "program": "our DFT code", "energy_above_hull_meV_per_atom": 44, "magnetic_order": "none"}, "run_times": {"this_property": ["Our DFT code, r²SCAN single point with Bader charges (6 atoms, 576 k-points): 45 s on 4 vCPUs (Intel Xeon)."]}}